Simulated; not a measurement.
{"formula": "Ce4O4I3Br", "space_group": "P4mm", "property": "a calculation that gave no result", "of": {"calculation": "relaxation and ground state"}, "method": {"name": "r²SCAN+rVV10", "program": "dft"}, "structure": {"cell": {"a": 4.089, "c": 19.081}, "sites": [["Ce", "1a", 0, 0, 0], ["Ce", "1a", 0, 0, 0.49], ["Ce", "1b", 0.5, 0.5, 0.1239], ["Ce", "1b", 0.5, 0.5, 0.6139], ["O", "2c", 0.5, 0, 0.062], ["O", "2c", 0.5, 0, 0.5523], ["I", "1a", 0, 0, 0.2226], ["I", "1a", 0, 0, 0.7132], ["I", "1b", 0.5, 0.5, 0.9011], ["Br", "1b", 0.5, 0.5, 0.4065]], "relaxed_in": null, "starting_structure": "a calculated one, made by putting other elements into a structure from the Materials Project or the Crystallography Open Database and relaxing it with the learned potential PET-OMat"}, "notes_on_the_results": {"notes": ["The electrons settled in another state when the bands were calculated."]}, "run_times": {"relaxation_and_ground_state": ["r²SCAN+rVV10 single point, 21 runs (12 atoms, spin-polarised): from 3.1 min (32 k-points) to 15 min (64 k-points, light settings) on 4 vCPUs (Intel Xeon), summing to 2.7 h.", "r²SCAN+rVV10 single point, 18 runs (spin-polarised): from 84 s (24 atoms, 50 k-points, light settings) to 45 min (24 atoms, 80 k-points) on 16 vCPUs, summing to 3.2 h.", "r²SCAN+rVV10 relaxation, 9 runs (12 atoms, spin-polarised): from 95 s (32 k-points, 4 steps) to 20 min (243 k-points, 7 steps) on 16 vCPUs, summing to 70 min.", "r²SCAN+rVV10 relaxation, 6 runs (24 atoms, spin-polarised): from 14 min to 57 min (both of those: 80 k-points, 6 steps) on 32 vCPUs, summing to 3.8 h.", "r²SCAN+rVV10 relaxation, with its SCF unconverged, 9 runs (spin-polarised): from 3.2 min (12 atoms, 64 k-points) to 21 min (24 atoms, 80 k-points) on 16 vCPUs, summing to 70 min.", "r²SCAN+rVV10 single point (12 atoms, 64 k-points, light settings): 21 s on 4 vCPUs (Intel Xeon).", "r²SCAN+rVV10 single point, with its SCF unconverged, 2 runs (24 atoms, 80 k-points, spin-polarised): 6.7 to 15 min each on 16 vCPUs.", "r²SCAN+rVV10 single point with band energies, 5 runs (12 atoms, 160 k-points, bands at 146 k-points, spin-polarised): 5.7 to 10 min each on 16 vCPUs (AMD EPYC), summing to 40 min.", "r²SCAN+rVV10 single point with band energies, stopped by an error (12 atoms, 160 k-points, bands at 146 k-points, spin-polarised): 14 min on 16 vCPUs (AMD EPYC).", "Together these used 242 vCPU-hours."]}}